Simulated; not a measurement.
{"formula": "NaLa(CO3)2", "space_group": "Pmc2_1", "property": "elastic stiffness", "method": {"name": "r²SCAN, from the stresses under strains of about 1% with the atoms relaxed, at 0 K", "program": "dft", "known_error": "In our tests of r²SCAN on semiconductors and insulators without moments, the bulk modulus was typically 6% from the measured one (167 crystals), and the shear modulus 4%, mostly too high (57)."}, "notes": ["The constants are the independent ones, in Voigt's notation, with x along a and y in the plane of a and b.", "The first three moduli are a polycrystal's, as Hill's means of Reuss's and Voigt's bounds, and they give the sound speeds and the Debye temperature. The hydrostatic bulk modulus is a single crystal's, in the limit of zero pressure. The minimum conductivity is Cahill's estimate of what vibrations alone would carry in the same solid fully disordered, at high temperature, and isn't the crystal's.", "An elastically stable crystal can still have unstable vibrations.", "The remaining notes are on the crystal's structure and ground state.", "The gap in r²SCAN is typically 20 to 30% too narrow, by our tests."], "values": {"bulk_modulus_GPa": 76.4, "shear_modulus_GPa": 33.5, "young_modulus_GPa": 87.8, "poisson_ratio": 0.31, "elastically_stable": true, "elastic_constants_GPa": {"C11": 170, "C12": 29.2, "C13": 59.0, "C22": 131, "C23": 55.3, "C33": 105, "C44": 37.2, "C55": 29.9, "C66": 23.1}, "density_g_per_cm3": 3.91, "hydrostatic_bulk_modulus_GPa": 75.8, "bulk_modulus_bounds_GPa": [75.8, 77.0], "shear_modulus_bounds_GPa": [31.6, 35.5], "universal_anisotropy_index": 0.64, "bulk_over_shear_modulus": 2.28, "young_moduli_along_x_y_z_GPa": [136, 102, 68.2], "linear_compressibilities_along_x_y_z_per_TPa": [3.27, 4.7, 5.21], "longitudinal_sound_speed_km_per_s": 5.56, "transverse_sound_speed_km_per_s": 2.93, "mean_sound_speed_km_per_s": 3.27, "debye_temperature_K": 426, "minimum_lattice_thermal_conductivity_W_per_m_K": 1.2}, "structure": {"cell": {"a": 5.171, "b": 6.439, "c": 7.188}, "sites": [["Na", "2a", 0, 0.0231, 0], ["La", "2b", 0.5, 0.365, 0.2986], ["C", "2a", 0, 0.4675, 0.969], ["C", "2b", 0.5, 0.0863, 0.7161], ["O", "2a", 0, 0.3557, 0.3866], ["O", "2b", 0.5, 0.2673, 0.6385], ["O", "4c", 0.2174, 0.3788, 0.0049], ["O", "4c", 0.288, 0.0081, 0.2527]], "relaxed_in": "r²SCAN", "starting_structure": "a calculated one from the Materials Project"}, "ground_state": {"method": "r²SCAN", "program": "dft", "energy_above_hull_meV_per_atom": 0, "magnetic_order": "none"}, "run_times": {"this_property": ["r²SCAN relaxation in a fixed cell for the elastic constants, 7 runs (20 atoms, 72 k-points): from 13 s (4 steps) to 37 s (7 steps) on 16 vCPUs (AMD EPYC), summing to 3.0 min."]}}